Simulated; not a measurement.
{"formula": "NaAuH2", "space_group": "R-3m", "property": "refractive index and optical absorption", "method": {"name": "r²SCAN by independent particles, moved to HSE06's gap, without excitons, local fields, phonons or spin–orbit coupling", "program": "dft", "known_error": "In our tests on 54 crystals with direct gaps over 1.2 eV, it missed the refractive index measured below the gap by 3% on average, while Abbe numbers were about a quarter too high, and absorption near the edge was often only half the measured."}, "notes": ["If p, d or f levels of Au form a band edge, spin–orbit coupling mixes them, which can shrink the spread between polarisations.", "The onsets share the error of HSE06's gap. In our tests on 150 semiconductors to which it gave 1 to 4 eV, HSE06 missed the measured gap by 0.3 eV on average, and was up to about 1 eV too narrow in ionic ones.", "Coordinates of k are in the reciprocal axes of the conventional cell.", "The remaining notes are on the crystal's structure and ground state.", "The gap in r²SCAN is typically 20 to 30% too narrow, by our tests.", "With spin–orbit coupling a gap in r²SCAN is usually too narrow, so it needn't be nearer the real one than the gap without."], "caution": "Some of these results are doubtful; see the notes after them.", "values": {"refractive_index_at_long_wavelengths": 2.31, "electronic_permittivity": 5.32, "refractive_index_at_589_nm": 2.61, "refractive_index_at_589_nm_by_polarisation": {"across c": 2.82, "along c": 2.12}, "birefringence_at_long_wavelengths": 0.373, "birefringence_at_589_nm": 0.702, "abbe_number": null, "onset_of_direct_absorption_at_1_per_μm_eV": 2.75, "onset_above_band_gap_eV": 0.12, "onset_of_direct_absorption_at_10_per_μm_eV": 2.78, "direct_absorption_at_589_nm_per_μm": 0, "efficiency_of_an_ideal_solar_cell_0.5_μm_thick_by_direct_absorption_percent": 7.6}, "structure": {"cell": {"a": 3.647, "c": 15.051}, "sites": [["Na", "3a", 0, 0, 0], ["Au", "3b", 0, 0, 0.5], ["H", "6c", 0, 0, 0.3914]], "relaxed_in": "r²SCAN", "starting_structure": "a calculated one, made by putting other elements into a structure from the Materials Project or the Crystallography Open Database and relaxing it with the learned potential PET-OMat"}, "ground_state": {"method": "r²SCAN", "program": "dft", "energy_above_hull_meV_per_atom": 0, "magnetic_order": "none"}, "notes_on_the_results": {"notes": ["Every transition is moved up by 0.45 eV, which makes the least direct gap 2.75 eV, as in HSE06. The band gap in HSE06 is 2.62 eV, and without phonons nothing is absorbed between the two.", "The transition across r²SCAN's least direct gap, at a point near k = (0, 0.52, 0.09), is allowed: its Kane energy 2|p|²/m is 5.45 eV, as a mean over polarisations (8.2 across c and 0.00 along c).", "Some polarisation reaches 1 per μm at 2.75 eV, and at 2.95 eV all of them do, a spread of 0.20 eV. By axis, it is first reached at 2.75 eV across c and 2.95 eV along c.", "Up to 10 eV, the mean ε₂, smoothed by 0.1 eV, has peaks of 7.8 at 3.2 eV, 3.7 at 6.6 eV and 2.9 at 8.8 eV.", "The mean index rises by 0.4268 from 656 to 486 nm, for an Abbe number of 3.8, which doesn't count, since the crystal absorbs at or near those wavelengths.", "Sunlight (AM1.5G) offers 4.8 mA/cm² above the band gap of 2.62 eV, of which a film 500 nm thick on a mirror, with no reflection at its front, absorbs 3.6 by direct transitions. With only the radiative loss of a perfect absorber with that gap, a film's efficiency would be 7.6%.", "Spin–orbit coupling, which is left out, narrows the least direct gap by 0.18 eV, and may move the onsets by as much."]}, "run_times": {"this_property": ["HSE06 single point with band energies (4 atoms, 196 k-points, bands at 5 k-points): 9 s on 16 vCPUs (Intel Xeon).", "r²SCAN single point with independent-particle optics (4 atoms, 320 k-points, 29 bands, k·p interpolation between the k-points): 19 s on 4 vCPUs (Intel Xeon).", "r²SCAN single point with independent-particle optics (4 atoms, 320 k-points, 1 k-point for the optics, 7 empty bands): 5 s on 4 vCPUs (Intel Xeon).", "Together these used 4.0 vCPU-minutes."]}}